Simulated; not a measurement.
{"material": "amorphous Si₅₃Ba₃₆Al₁₁ oxide", "family": "silicate glasses and oxynitrides", "design": {"base": "Si", "second": "Al", "second_percent": 11, "third": "Ba", "third_percent": 36, "fourth": null, "fourth_percent": 0, "nitrogen": 0}, "nominal_atomic_percent": {"Al": 4.26, "Ba": 13.93, "O": 61.32, "Si": 20.5}, "method": "One cell of this glass, which learned potentials quenched from the melt and DFT then relaxed. One cell's values scatter about the glass's. Springs kept the hot anions from pairing. So fast a quench leaves more disorder than a real glass has, and the composition may really crystallise or unmix. VASP then calculated the cells in r²SCAN+rVV10 at one k-point, without spin. A cell counts as relaxed if no force is over 0.15 eV/Å. A learned potential proposes how the ions follow a strain or a field, and directions in which it slides are pinned. That can leave one cell's modulus a fifth too high. The moduli are Voigt's averages, an upper bound. Neighbours are counted within 1.32 times the cation's usual distance to its three nearest anions, and their means are over the cations. The mean bond length averages each kind of bond's median. The formation energy is from the elements' crystals and molecules, whose runs had their own cutoff and k-meshes, with no correction. The electrons' responses are plain r²SCAN's. The spectrum is of independent electrons on a finer mesh, with the empty bands raised by HSE06's shift. Tauc's line is fitted where α is 30,000 to 200,000 per cm, and no gap is given where it ends well below the cells' lowest transitions. The index is at 633 nm, from ε∞ in a finite field, with that spectrum's dispersion.", "check_against_measurements": {"summary": "Against measurements on dense films and bulk glasses of oxides and oxynitrides, this method's mean error, and its root-mean-square error in a change, were: density 1% low and 5% (45 cases); Young's modulus 18% low and 21% (29 cases); index 1% high and 3% (34 cases); dielectric constant κ 3% low and 37% (76 cases); Tauc gap 13% low and 23% (31 cases, and 1 with no value). Over amorphous materials of all sorts, they were 1% high and 2% for 50 bond lengths, and 1% high and 13% for 53 coordination numbers. No formation energy or thermal conductivity was compared.", "properties": {"density": {"bar": "met", "least_change_taken_as_resolved": "12%"}, "Young's modulus": {"bar": "missed, with an error in a change of 21% (23% among films), against a bar of 11% and 64% for predicting no change", "least_change_taken_as_resolved": "26%"}, "refractive index": {"bar": "missed, with an error in a change of 4.1% among films, against a bar of 3.5% and 19% for predicting no change", "least_change_taken_as_resolved": "7%"}, "dielectric constant κ": {"bar": "missed, with an error in a change of 37% (45% among films), against a bar of 15% and 90% for predicting no change", "least_change_taken_as_resolved": "57%"}, "Tauc gap": {"bar": "missed, with an error in a change of 23%, against a bar of 9% and 39% for predicting no change", "least_change_taken_as_resolved": "26%"}, "mean bond length": {"bar": "missed, with an error in a change of 2.7% among films, against a bar of 2% and 22% for predicting no change", "least_change_taken_as_resolved": "4%"}, "mean coordination number": {"bar": "missed, with an error in a change of 13% (15% among films), against a bar of 10% and 69% for predicting no change", "least_change_taken_as_resolved": "17%"}}}, "atoms_in_the_cell": {"Al": 6, "Ba": 14, "O": 63, "Si": 20}, "density_g_per_cm3": 3.784, "youngs_modulus_gpa": 71.89, "mean_coordination": 5.275, "mean_bond_length_angstrom": 2.237, "formation_energy_ev_per_atom": -3.187, "bulk_modulus_gpa": 52.974, "shear_modulus_gpa": 28.218, "failures": [], "structure_from_the_learned_potential": {"cubic_cell_side_angstrom": 11.767, "positions_angstrom": {"Al": [[0.575, 1.151, 11.133], [2.183, 8.845, 10.093], [5.194, 3.41, 4.235], [8.451, 5.585, 10.613], [3.732, 10.597, 1.763], [10.49, 10.988, 3.543]], "Ba": [[4.553, 8.398, 4.192], [3.972, 2.674, 1.107], [7.48, 11.257, 1.297], [1.816, 6.059, 0.228], [1.63, 1.936, 4.788], [11.017, 6.976, 8.874], [0.91, 3.437, 7.874], [0.285, 5.997, 3.641], [5.033, 3.749, 7.691], [7.454, 10.512, 5.806], [6.422, 7.899, 8.324], [7.879, 4.761, 2.149], [8.729, 1.858, 9.645], [3.558, 11.489, 7.206]], "O": [[5.609, 3.808, 2.63], [0.398, 11.208, 3.189], [11.336, 7.102, 1.378], [0.357, 4.974, 10.137], [8.278, 5.936, 6.463], [8.721, 9.145, 7.557], [2.846, 6.553, 4.379], [2.083, 1.12, 10.24], [8.861, 2.399, 1.133], [7.138, 11.743, 10.545], [2.234, 7.558, 8.929], [11.217, 1.782, 6.444], [4.216, 4.862, 11.585], [11.489, 4.095, 0.692], [0.563, 8.834, 10.75], [9.539, 4.222, 10.665], [4.884, 0.041, 2.387], [10.108, 9.289, 0.34], [6.846, 0.838, 4.025], [8.482, 1.382, 6.09], [11.477, 11.418, 11.195], [10.295, 4.776, 7.73], [1.177, 7.58, 6.659], [1.711, 3.87, 2.347], [2.032, 11.14, 5.264], [7.093, 9.495, 3.189], [10.103, 11.382, 5.201], [9.768, 11.658, 7.739], [5.611, 7.19, 11.665], [3.087, 11.32, 0.335], [1.083, 1.791, 0.903], [11.341, 2.407, 10.368], [11.122, 2.574, 2.76], [0.602, 9.009, 4.582], [4.269, 4.483, 5.224], [9.37, 6.869, 11.348], [3.255, 8.278, 11.348], [8.137, 7.704, 4.618], [7.775, 3.717, 8.089], [4.599, 0.296, 10.039], [9.75, 9.444, 3.383], [3.053, 5.847, 7.024], [6.946, 5.057, 11.333], [2.678, 9.897, 2.989], [2.65, 10.418, 9.579], [4.356, 1.819, 4.178], [3.035, 2.199, 7.145], [8.764, 2.597, 3.748], [6.061, 10.696, 8.245], [3.863, 8.383, 6.887], [10.548, 7.4, 5.746], [11.309, 9.531, 7.13], [5.535, 9.577, 10.571], [5.018, 11.024, 4.98], [5.331, 5.862, 9.361], [9.578, 5.561, 4.109], [8.678, 7.643, 1.924], [10.276, 9.788, 9.538], [8.39, 6.138, 8.962], [1.54, 4.458, 5.403], [9.606, 0.357, 2.564], [6.612, 3.126, 5.274], [4.85, 9.296, 1.359]], "Si": [[5.201, 0.453, 3.943], [1.47, 10.343, 4.022], [8.405, 8.593, 3.242], [11.103, 9.888, 10.951], [4.808, 8.586, 11.68], [7.692, 2.045, 4.819], [3.082, 11.663, 10.527], [11.112, 3.959, 10.869], [0.006, 8.468, 5.987], [8.709, 4.98, 7.778], [9.965, 10.031, 7.967], [2.683, 7.418, 7.369], [9.965, 7.698, 0.846], [2.889, 5.328, 5.417], [5.451, 5.677, 10.948], [5.91, 11.043, 9.8], [10.038, 0.763, 6.322], [9.161, 6.566, 5.249], [9.607, 1.967, 2.461], [0.503, 3.057, 1.692]]}}, "structure_relaxed_by_dft": {"cubic_cell_side_angstrom": 11.705, "positions_angstrom": {"Al": [[0.608, 1.19, 11.064], [2.144, 8.825, 10.065], [5.178, 3.449, 4.2], [8.375, 5.598, 10.578], [3.749, 10.51, 1.688], [10.419, 10.917, 3.508]], "Ba": [[4.523, 8.384, 4.247], [3.945, 2.666, 1.154], [7.404, 10.983, 1.237], [1.837, 6.121, 0.347], [1.615, 1.918, 4.814], [10.958, 6.959, 8.854], [1.001, 3.457, 7.937], [0.268, 5.906, 3.646], [5.063, 3.61, 7.639], [7.437, 10.544, 5.812], [6.364, 7.802, 8.22], [7.881, 4.74, 2.085], [8.742, 1.869, 9.792], [3.474, 11.353, 7.119]], "O": [[5.595, 3.9, 2.608], [0.355, 10.988, 2.984], [11.201, 7.096, 1.414], [0.407, 5.053, 10.191], [8.23, 5.779, 6.442], [8.656, 9.061, 7.535], [2.809, 6.519, 4.385], [2.088, 1.163, 10.131], [8.861, 2.327, 0.996], [7.122, 11.649, 10.454], [2.175, 7.529, 8.917], [11.201, 1.842, 6.592], [4.148, 4.873, 11.541], [11.489, 4.111, 0.794], [0.55, 8.83, 10.773], [9.528, 4.305, 10.723], [4.856, 0.022, 2.361], [10.009, 9.324, 0.387], [6.817, 0.852, 3.981], [8.497, 1.428, 5.996], [11.396, 11.429, 11.125], [10.282, 4.732, 7.766], [1.149, 7.534, 6.634], [1.732, 3.782, 2.478], [2.026, 11.026, 5.078], [6.942, 9.411, 3.296], [10.253, 11.475, 5.139], [9.668, 11.586, 7.667], [5.626, 7.164, 11.433], [3.124, 11.296, 0.282], [1.175, 1.806, 0.882], [11.331, 2.487, 10.368], [11.072, 2.422, 2.717], [0.583, 8.885, 4.505], [4.247, 4.463, 5.236], [9.209, 6.941, 11.309], [3.248, 8.274, 11.296], [8.007, 7.562, 4.65], [7.774, 3.616, 8.129], [4.593, 0.323, 9.887], [9.581, 9.411, 3.584], [3.027, 5.808, 7.035], [6.88, 4.98, 11.249], [2.672, 9.731, 2.848], [2.607, 10.38, 9.506], [4.346, 1.861, 4.089], [3.025, 2.13, 7.062], [8.708, 2.593, 3.612], [6.04, 10.692, 8.089], [3.824, 8.346, 6.886], [10.46, 7.307, 5.725], [11.222, 9.479, 7.057], [5.49, 9.527, 10.368], [4.987, 11.012, 4.973], [5.272, 5.721, 9.235], [9.511, 5.482, 4.067], [8.566, 7.684, 1.96], [10.231, 9.751, 9.496], [8.336, 6.091, 8.917], [1.506, 4.431, 5.437], [9.471, 0.277, 2.51], [6.605, 3.148, 5.218], [4.949, 9.285, 1.25]], "Si": [[5.177, 0.474, 3.902], [1.444, 10.194, 3.862], [8.27, 8.53, 3.34], [11.026, 9.887, 10.925], [4.826, 8.556, 11.522], [7.678, 2.067, 4.738], [3.087, 11.639, 10.413], [11.098, 4.026, 10.903], [11.681, 8.394, 5.926], [8.687, 4.889, 7.786], [9.893, 9.973, 7.925], [2.64, 7.373, 7.363], [9.845, 7.724, 0.875], [2.862, 5.295, 5.429], [5.396, 5.607, 10.831], [5.898, 11.003, 9.653], [10.04, 0.826, 6.321], [9.086, 6.453, 5.238], [9.541, 1.883, 2.359], [0.545, 3.005, 1.74]]}}, "run_times": ["melt and quench on the learned potential PET-MAD-S 1.6 (with VASP's single points, to correct its pressure), 6 runs (98 to 103 atoms): 4,966 to 8,586 s each on 4 vCPUs (AMD EPYC, Intel Xeon).", "r²SCAN+rVV10 relaxation in VASP, 6 runs (98 to 103 atoms): 242 to 1,346 s each on 16 vCPUs (AMD EPYC, Intel Xeon).", "r²SCAN response to a field in VASP, 4 runs (98 to 101 atoms): 703 to 1,989 s each on 16 vCPUs (AMD EPYC, Intel Xeon).", "r²SCAN+rVV10 force constants in VASP, 4 runs (98 to 101 atoms): 478 to 738 s each on 16 vCPUs (AMD EPYC, Intel Xeon).", "r²SCAN+rVV10 elastic constants in VASP, 6 runs (98 to 103 atoms): 1,069 to 1,656 s each on 16 vCPUs (AMD EPYC, Intel Xeon).", "HSE06 levels in VASP, 4 runs (98 to 101 atoms): 157 to 267 s each on 16 vCPUs (AMD EPYC, Intel Xeon).", "r²SCAN optical spectrum in VASP, 4 runs (98 to 101 atoms): 725 to 1,284 s each on 16 vCPUs (AMD EPYC)."]}